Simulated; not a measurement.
{"formula": "Ti4FeCo", "space_group": "P4/mmm", "property": "magnetic moments under pressure", "method": {"name": "r²SCAN, from cells of slightly less and more volume with the shape and atoms relaxed, at 0 K", "program": "dft", "known_error": "In our tests of r²SCAN on three strongly magnetic metals, the net moment's fall with pressure was within 12% of the measured one in two of them, but three times too small in YFe₂, and in 29 crystals whose d ln m/d ln V was 1 or more, another meta-GGA found no magnetic order in half, and typically differed by a factor of two in the rest."}, "notes": ["The remaining notes are on the crystal's structure and ground state.", "r²SCAN puts the magnetic metals Cr, Fe and Co too low in energy beside many of their compounds, so one that has been made can seem unstable, most of all where that element is among its competing phases.", "r²SCAN can give a metal moments that are too large, or that the real one lacks, and can choose the wrong order."], "values": {"log_moment_slope_with_log_volume": 12.7, "hydrostatic_bulk_modulus_GPa": 71.4}, "structure": {"cell": {"a": 2.998, "c": 9.619}, "sites": [["Ti", "2g", 0, 0, 0.3454], ["Ti", "2h", 0.5, 0.5, 0.1508], ["Fe", "1a", 0, 0, 0], ["Co", "1d", 0.5, 0.5, 0.5]], "relaxed_in": "r²SCAN", "starting_structure": "a calculated one from the Alexandria database"}, "ground_state": {"method": "r²SCAN", "program": "dft", "energy_above_hull_meV_per_atom": 46, "magnetic_order": "ferromagnetic"}, "notes_on_the_results": {"notes": ["With 0.5% less and more volume (steps of 0.005 in ln V), and the shape and atoms relaxed, in the same magnetic order, the pressure changes by +0.358 and −0.356 GPa, which is a bulk modulus of 71.4 GPa. Each 1% of volume changes a by 0.40% and c by 0.20%.", "The integral of the spin density's size, which is 0.65 μB per atom, changes by −6.66% when squeezed and by +6.02% when stretched, so d ln m/d ln V is 12.68. The net moment changes by −0.0708 and +0.0699 μB per formula unit.", "The usual steps of 2%, with a looser tolerance on the forces, were set aside, since their modulus differed from the one that their energies imply. The cause may be numerical, but these results may also hold only for small changes of volume.", "Its elastic constants, which are themselves uncertain, give a hydrostatic bulk modulus that differs by over 5%, so the modulus and any slopes are rough.", "The three cells that give the values were all relaxed in the DFT code. The run times, inputs and messages also cover those of the larger steps."]}, "run_times": {"this_property": ["r²SCAN relaxation in a fixed cell, 7 runs (6 atoms, 1,014 k-points, spin-polarised): from 12 s (3 steps) to 25 s (4 steps) on 16 vCPUs (AMD EPYC), summing to 2.2 min.", "r²SCAN relaxation in a fixed cell, 5 runs (6 atoms, 1,014 k-points, spin-polarised): from 43 s (1 step) to 2.2 min (3 steps) on 4 vCPUs (Intel Xeon), summing to 7.2 min.", "Together these used 65 vCPU-minutes."]}}